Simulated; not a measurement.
{"formula": "Y6Ag2Ge", "space_group": "P-62m", "property": "magnetic ground state among collinear orders", "method": {"name": "r²SCAN", "program": "dft", "known_error": "On metals with no moment on V to Ni or in an f shell in our tests, it told rightly whether a magnet has a net moment or is an antiferromagnet in 4 of 7, gave moments to 7 of 18 that have no magnetic order, and made weak magnets' moments several times too large. Its competing phases and elements may have used any of our builds. Put on one zero, their energies agreed within 0.13 meV per atom in nine of ten, but about one magnetic run in fifty ended in another state."}, "notes": ["The moments are spins alone, and a site's is that within a sphere whose radius is about 0.4 of its atom's shortest bond.", "A label such as Y1 counts that element's sites, in the structure's order.", "The polarisation is averaged over about 0.1 eV.", "r²SCAN can give a metal moments that are too large, or that the real one lacks, and can choose the wrong order."], "caution": "Some of these results are doubtful; see the notes after them.", "structure": {"cell": {"a": 8.255, "c": 4.126}, "sites": [["Y", "3f", 0.2535, 0, 0], ["Y", "3g", 0.5981, 0, 0.5], ["Ag", "2c", "1/3", "2/3", 0], ["Ge", "1b", 0, 0, 0.5]], "relaxed_in": "r²SCAN", "starting_structure": "a calculated one from the Open Quantum Materials Database"}, "values": {"magnetic_order": "ferromagnetic", "kind_of_order_is_decided_in_this_method": true, "net_moment_μB_per_formula_unit": 3.59, "magnetisation_T": 0.17, "site_moments_μB": {"Y1": 0.24, "Y2": 0.27, "Ge": -0.05}, "spin_polarisation_at_fermi_level_percent": 7, "list_of_orders": [{"order": "parallel spins", "energy_meV_per_magnetic_atom": 0}, {"order": "spins opposed in all of the Y2–Y2 pairs at 4.13 Å (0.3 μB on only half of the Y)", "energy_meV_per_magnetic_atom": 9.2}, {"order": "another order (0.3 μB on only 1/3 of the Y)", "energy_meV_per_magnetic_atom": 11.7}, {"order": "no moments", "energy_meV_per_magnetic_atom": 50}]}, "ground_state": {"method": "r²SCAN", "program": "dft", "energy_above_hull_meV_per_atom": 69}, "notes_on_the_results": {"notes": ["By their coarse meshes of k-points, the list's energies can be several meV off.", "This is the lowest state found from seven collinear starts. The list's distances and energies, per Y, are from rougher runs with fewer k-points, on the structure relaxed from parallel spins. With the two compared states relaxed and with the full k-points, the best other state lies 7.3 meV per Y higher."]}}